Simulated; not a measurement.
{"step": "Pt(CH3)2(cod)* → Pt(CH2)(CH3)(cod)* + H*", "abbreviations": {"cod": "1,5-cyclooctadiene, C8H12"}, "face": "Pt(111)", "about": "Part of a network of reactions for the thermal atomic layer deposition of Pt on itself. The slab was cut from the crystal at rev-vdW-DF2's lattice (a = 3.954 Å), and is 6.8 Å thick, with its lowest 50% of atoms held. In rev-vdW-DF2's tests of this slab with Cl, CO and an adatom, a finer k-mesh than the energies' moved an energy of adsorption by up to 0.02 eV (1.5%), a wider cell (where the site was the same) by 0.03 eV (1.7%), and more held layers by 0.04 eV (2.7%), where the percentages are of those energies' mean size.", "method": "Plane-wave PAW DFT in our DFT code. rev-vdW-DF2 made the structures and vibrations, from starts that learned potentials proposed, and r²SCAN+rVV10, optB88-vdW and RPBE are single points on those structures. optB88-vdW is close kin to rev-vdW-DF2, so their agreement shows little, and RPBE has no dispersion, so it binds large fragments too weakly. A star marks what is adsorbed. Each fragment is alone in its cell on a clean face, where a film that grows is crowded and rough. Energies are electronic, with no zero-point energy unless they say so. The slab is Pt100, with its lowest 50 atoms held, in a cell of 1.69 nm² by 25 Å, with a dipole correction. Its k-mesh is 2×2 shifted for structures and 2×2 shifted for energies, which are extrapolated from a Gaussian smearing of 0.2 eV. Each energy had a search for lower electronic states. rev-vdW-DF2's also tested for a magnet, and the other methods have spin only where it found one. Wavenumbers are with the slab held still, so by the reduced mass the stretch of a bond to one of its atoms is too low, by up to about half where that atom is much the lighter. Reactants and products are each at their lowest found, and apart, from runs that aren't among those timed here. For a metal complex that any cycle doses, a whole silane, H2, O2, O3 and N2O, that is only among the forms in which it lands from the gas. Free molecules and solids were relaxed in rev-vdW-DF2 too, in cells and meshes of their own, and each method has one cutoff for them and the slab. Atoms count as bonded within 1.22 times the sum of their covalent radii plus 0.1 Å, and hollows of different stacking aren't told apart.", "search": "The learned potential PET-MAD began 18 scans and 40 guesses with the bonds half made, and refined the lowest, which it also tried at 24 other places. Another learned potential climbed from 32 copies of the lowest tops. DFT tried 2 of the lowest paths, and a lower one may exist. Moves between sites and conformers are taken to be faster than the step. One calculator jumped between all these structures, which is the likely cause of any warning on its trajectory's energy.", "known_errors": ["Against 15 barriers of small molecules on Ru, Rh, Ir and NiAl, derived from measurements (three are those of functionals that match molecular beams, one of them RPBE), the mean absolute error was 0.41 eV (46% of the mean size) in rev-vdW-DF2, 0.50 (55%) in r²SCAN+rVV10, 0.35 (39%) in optB88-vdW and 0.16 (18%) in RPBE. On average rev-vdW-DF2 put the 7 from the gas 0.56 eV (77%) too low, the 5 splittings on the surface 0.29 eV (31%) too low and the 3 recombinations 0.28 eV (22%) too high. In rev-vdW-DF2, 29 differences between them of over 0.2 eV (0.87 on average) were 58% off, and 86% had the right sign. So rev-vdW-DF2 missed our pass mark (0.2 eV and 25%, with differences under 50% off and 85% right in sign). RPBE met it. Trends between faces are barely tested. No measured case had a halogen, a precursor or a large ligand, or was on Mo or a silicide.", "In all 26 whole reactions that were checked against tabulated enthalpies (of metal halides, carbonyls and RuO₄), all four methods put the way from the gaseous precursor to the film too far uphill, by a mean 1.6 to 1.9 eV a molecule (47% to 57% of the mean size). Their spread doesn't show this error, and how it's shared among the steps is unknown.", "A random 162 steps were searched again on PET-MAD alone, about three times as hard and from another seed. In rev-vdW-DF2 its top was over 0.1 eV lower (about 14% of a typical barrier) in 24, and that much higher in 11. Only 10 of the lower ones were converged saddles that lead to the products, and those were at most 0.5 eV lower.", "As a test of the program alone, VASP made r²SCAN+rVV10 single points on the same structures for 1099 steps of smaller fragments without spin. Its barriers differed from our DFT code's by a mean 0.004 eV (0.6% of their mean size), and by at most 0.03."], "outcome": "The top is a saddle that was converged on DFT's forces, with a negative curvature along its mode. DFT relaxations from its two sides gave the structures before and after it. Those could stop at 0.05 eV/Å, so either may be a shelf and no true minimum.", "top_above_the_reactants_eV": {"rev-vdW-DF2": 0.77, "r²SCAN+rVV10": 0.72, "optB88-vdW": 0.88, "RPBE": 0.89, "range": "0.17 eV, 21% of their mean size (0.16 eV without RPBE)"}, "top_above_the_free_molecule_eV": {"rev-vdW-DF2": -1.33, "r²SCAN+rVV10": -1.95, "optB88-vdW": -1.3, "RPBE": 1.25, "range": "3.20 eV, 220% of their mean size (0.65 eV without RPBE)", "signs": "differ, but only by RPBE's"}, "reaction_energy_eV": {"rev-vdW-DF2": -0.16, "r²SCAN+rVV10": -0.36, "optB88-vdW": -0.02, "RPBE": 0.12, "range": "0.48 eV, 291% of their mean size (0.34 eV without RPBE)", "signs": "differ, but only by RPBE's"}, "rates": {"about": "By transition-state theory, at kT/h over the highest in free energy of the top and the two sides, with no tunnelling, diffusion or count of equivalent paths. Where two fragments meet, a constant is per site, and is to be multiplied by both coverages. The adsorbate's atoms vibrate harmonically on a rigid slab, with imaginary modes and those under 50 cm⁻¹ raised to that, which understates the entropy of what is loosely bound.", "°C": [200, 300, 400], "forward": {"rev-vdW-DF2_zero_point_change_to_the_top_eV": -0.12, "rev-vdW-DF2_prefactor_over_the_top_at_300_°C_per_s": "5.5e+12", "log10_rate_constant_per_s": {"rev-vdW-DF2": [5.7, 7.0, 7.9], "r²SCAN+rVV10": [6.2, 7.4, 8.3], "optB88-vdW": [4.5, 6.0, 7.1], "RPBE": [4.5, 6.0, 7.0], "range": [1.7, 1.4, 1.3], "range_without_RPBE": [1.7, 1.4, 1.2]}}, "backward": {"rev-vdW-DF2_zero_point_change_to_the_top_eV": 0.02, "rev-vdW-DF2_prefactor_over_the_top_at_300_°C_per_s": "5.4e+13", "log10_rate_constant_per_s": {"rev-vdW-DF2": [3.5, 5.4, 6.7], "r²SCAN+rVV10": [1.8, 4.0, 5.5], "optB88-vdW": [3.8, 5.6, 6.9], "RPBE": [5.2, 6.8, 7.9], "range": [3.4, 2.8, 2.4], "range_without_RPBE": [2.0, 1.6, 1.4]}}, "from_the_gas": {"about": "Of an ideal gas that is trapped at every collision, and then either leaves or takes this step, on 15 sites a nm².", "collisions_per_site_and_s_at_10_Pa": [4400.0, 4000.0, 3700.0], "log10_chance_per_collision": {"rev-vdW-DF2": [0.0, 0.0, 0.0], "r²SCAN+rVV10": [0.0, 0.0, 0.0], "optB88-vdW": [0.0, 0.0, 0.0], "RPBE": [-18.6, -16.3, -14.7], "range": [18.6, 16.3, 14.7], "range_without_RPBE": [0.0, 0.0, 0.0]}}}, "in_rev-vdW-DF2": {"apart": {"Pt(CH3)2(cod)*": "Pt to 3 Pt; C to 1 Pt (×2)", "Pt(CH2)(CH3)(cod)*": "Pt to 3 Pt; C to 1 Pt (×4)", "H*": "H to 3 Pt"}, "along_the_path": {"before": {"eV_against_the_top_on_the_structures_mesh": -0.68, "parting_C6–H8_Å": 1.1, "bonded": "Pt to 3 Pt; C to 1 Pt (×2)"}, "top": {"eV_against_the_top_on_the_structures_mesh": 0.0, "parting_C6–H8_Å": 1.42, "bonded": "Pt to 3 Pt; C to 1 Pt (×3); H to 1 Pt"}, "after": {"eV_against_the_top_on_the_structures_mesh": -0.79, "parting_C6–H8_Å": 2.75, "bonded": "Pt to 3 Pt; C to 1 Pt (×3); H to 3 Pt"}}, "at_the_top": {"bonds_to_the_slab_Å": {"Pt1–Pt(s)": [2.56, 2.71, 2.83], "C6–Pt(s)": [2.19], "H8–Pt(s)": [1.64], "C20–Pt(s)": [2.13], "C22–Pt(s)": [2.13]}, "own_bonds_Å": {"Pt1–C2": 2.1, "Pt1–C6": 2.16, "Pt1–C10": 2.23, "Pt1–C12": 2.27, "C10–C12": 1.41, "C12–C14": 1.52, "C14–C17": 1.54, "C17–C20": 1.52, "C20–C22": 1.5, "C22–C24": 1.53, "C10–C27": 1.5, "C24–C27": 1.52}, "bader_charge_e": 0.43, "bader_charges_e": {"Pt1": 0.31, "C2": -0.09, "C6": -0.19, "C10": -0.06, "C12": -0.06, "C14": 0.05, "C17": 0.03, "C20": -0.04, "C22": -0.05, "C24": 0.05, "C27": 0.04}, "work_function_eV": {"clean": 5.94, "with_it": 4.61}, "d_band_centre_of_the_bonded_atoms_when_clean_eV": -2.17, "largest_move_of_a_slab_atom_Å": 0.23, "wavenumbers_cm-1": "591i 47 68 99 118 129 141 150 176 183 191 206 210 222 237 263 282 295 344 373 385 394 492 498 519 563 607 660 682 689 769 780 786 811 818 837 870 901 958 974 984 1000 1014 1068 1073 1081 1121 1139 1176 1184 1186 1241 1249 1270 1285 1298 1314 1323 1337 1347 1358 1377 1381 1391 1393 1404 1407 1440 1482 1863 2772 2862 2886 2890 2906 2916 2923 2938 2950 2959 2967 2973 3023 3026 3033 3036 3055", "structure_Å": "Pt1 0.00 0.00 2.11; C2 1.81 -0.06 3.17; H3 2.48 0.71 2.77; H4 2.24 -1.06 2.99; H5 1.63 0.10 4.24; C6 0.01 2.15 2.32; H7 0.96 2.40 2.82; H8 -0.05 3.43 1.70; H9 -0.86 2.39 2.95; C10 -0.73 -1.37 3.72; H11 0.25 -1.69 4.10; C12 -1.10 -0.06 4.09; H13 -0.39 0.46 4.74; C14 -2.50 0.52 4.19; H15 -2.41 1.46 4.75; H16 -3.13 -0.13 4.83; C17 -3.24 0.86 2.88; H18 -3.89 1.74 3.07; H19 -2.48 1.22 2.17; C20 -4.12 -0.19 2.21; H21 -5.17 -0.07 2.55; C22 -3.80 -1.66 2.15; H23 -4.80 -2.15 2.06; C24 -3.10 -2.44 3.26; H25 -3.45 -3.48 3.14; H26 -3.52 -2.10 4.22; C27 -1.58 -2.55 3.37; H28 -1.38 -3.29 4.17; H29 -1.18 -3.03 2.46; Pt(s) -0.15 -2.03 0.14; Pt(s) -1.61 0.33 -0.04; Pt(s) 1.30 0.35 -0.06; Pt(s) -0.16 2.74 0.21; Pt(s) -4.39 0.35 0.17; Pt(s) -3.03 -2.06 0.21"}}, "notes": ["Whatever has over nine atoms other than H is in a wider cell than the rest. Each energy is taken against its own cell's clean slab.", "In RPBE the reactant lies above the free molecule at this structure, so that method's rates here mean little."], "doubts": ["Some of these results are doubtful; see the notes after them."], "notes_on_the_results": {"doubts": ["Pt(CH2)(CH3)(cod)* has a ring that lies on the slab, and holds its Pt by only one carbon, so it's well on the way to splitting.", "On PET-MAD the molecule broke as it landed in 38 of 112 tries, so it probably also has a faster way to split than this one."]}, "run_times": ["a search for a fragment's poses with the learned potential PET-MAD (129 atoms): 2,549 s on 16 vCPUs (AMD EPYC).", "a search for a step's saddles with the learned potential PET-MAD (129 atoms): 3,602 s on 16 vCPUs (Intel Xeon).", "rev-vdW-DF2 search for a saddle and its ends in our DFT code, with the learned potential PET-MAD choosing the steps (129 atoms): 3,511 s on 16 vCPUs (Intel Xeon).", "rev-vdW-DF2 relaxation of a slab in our DFT code (100 atoms): 124 s on 16 vCPUs (Intel Xeon).", "rev-vdW-DF2 single point on a slab in our DFT code, with a search for lower electronic states, 3 runs (100 to 129 atoms): 39 to 723 s each on 16 vCPUs (AMD EPYC).", "r²SCAN+rVV10 single point on a slab in our DFT code, with a search for lower electronic states, 2 runs (100 to 129 atoms): 258 to 322 s each on 16 vCPUs (AMD EPYC).", "optB88-vdW single point on a slab in our DFT code, with a search for lower electronic states, 2 runs (100 to 129 atoms): 83 to 125 s each on 16 vCPUs (AMD EPYC).", "RPBE single point on a slab in our DFT code, with a search for lower electronic states, 2 runs (100 to 129 atoms): 96 to 174 s each on 16 vCPUs (AMD EPYC, Intel Xeon).", "searches for saddles and their ends with a learned potential, and not DFT (129 atoms): 27 s on one shared H100.", "rev-vdW-DF2 force constants of an adsorbate by finite differences in our DFT code, 5 runs (129 atoms): 1,263 to 1,918 s each on 16 vCPUs (AMD EPYC)."]}